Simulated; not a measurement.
{"formula": "BaSrPdPt", "space_group": "Amm2", "property": "electric field gradients and quadrupole couplings", "method": {"name": "r²SCAN", "program": "dft", "known_error": "These runs use's own PAW data, which differ from the ground state's."}, "notes": ["The gradients are for atoms at rest. Vzz is the tensor's principal value of largest size. A coupling is the size of eQVzz/h, for the isotope's tabulated quadrupole moment Q (Stone, IAEA, INDC(NDS)-0833, 2021).", "Spin–orbit coupling is left out, which can move the gradients at and beside Pt. In our tests it moved some heavy elements' by next to nothing, and Bi's in Bi₂Se₃ by over half."], "caution": "Some of these results are doubtful; see the notes after them.", "structure": {"cell": {"a": 4.598, "b": 4.307, "c": 11.438}, "sites": [["Ba", "2a", 0, 0, 0], ["Sr", "2b", 0.5, 0, 0.278], ["Pd", "2b", 0.5, 0, 0.5745], ["Pt", "2a", 0, 0, 0.7159]], "relaxed_in": "r²SCAN", "starting_structure": "a calculated one from the Alexandria database"}, "values": {"sites": {"Ba": {"Vzz_1e21_V_per_m2": 1.93, "asymmetry": 0.22, "Vzz_axis": "along a", "isotope": "137Ba", "quadrupole_coupling_size_MHz": 11.0, "highest_NQR_line_MHz": 5.56}, "Sr": {"Vzz_1e21_V_per_m2": -3.88, "asymmetry": 0.24, "isotope": "87Sr", "quadrupole_coupling_size_MHz": 28.6, "highest_NQR_line_MHz": 4.74}, "Pd": {"Vzz_1e21_V_per_m2": null}, "Pt": {"Vzz_1e21_V_per_m2": null}}}, "ground_state": {"method": "r²SCAN", "program": "dft", "energy_above_hull_meV_per_atom": 23, "magnetic_order": "none"}, "notes_on_the_results": {"notes": ["In 10²¹ V/m², Vzz comes out as +7.99 (asymmetry 0.25) at Pd and −18.5 (asymmetry 0.82) at Pt. That isn't given as a value, since it's what is left of large parts that cancel, on which our codes have disagreed.", "At Sr, a coarser mesh of k-points may change the gradient by up to a quarter, or by 0.04 × 10²¹ V/m² where it is small.", "Where the asymmetry is near 1, Vzz's sign and axis say little.", "The remaining notes are on the crystal's structure and ground state.", "The ground state's bands, in r²SCAN, touch or overlap only slightly, and that functional can close a real gap."]}, "run_times": {"this_property": ["r²SCAN single point with electric field gradients (4 atoms, 9,000 k-points): 5.4 min on 4 vCPUs (Intel Xeon).", "r²SCAN single point with electric field gradients on a coarser k-mesh as a check (4 atoms, 3,600 k-points): 3.0 min on 4 vCPUs (Intel Xeon).", "Together these used 34 vCPU-minutes."]}}